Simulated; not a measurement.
{"series": "Ta in place of Ti at the interfaces of TiSi2 (C54)", "what_changes": "the other material or the faces that meet", "about": "These values are gathered from the members' own records, and the series may have further members that aren't given here. A pair of members is compared in the methods that have both. The methods disagree on it if two put it in opposite orders, each by more than any stated margin, and it's otherwise too close to tell if one is within that margin. Signs are counted likewise. A percentage is null where the mean size is within the margin. Agreement between methods doesn't show that they're right.", "quantities": [{"quantity": "segregation energy, in eV: the guest's lowest form at the interface less its lowest in the bulk, so negative where it's bound", "methods_and_checks": ["r²SCAN relaxations, from a learned potential's search, with the other methods as single points on those structures, scaled to their own lattices. They're at 0 K, with one guest in a small periodic cell. A guest is kept to its named sort of site, in the bulk too, though it may prefer another. In our tests on 6 cases at interfaces, twice the area moved the lowest segregation energy by 0.04 eV on average (8% of the mean size, and at most 0.11 eV), and the change in the work of separation by 0.07 eV on average (8% of the mean size, and at most 0.18 eV). Harder searches on other potentials found a form over 0.05 eV lower, in the bulk or at the interface, in none of 20 random cases, and on the faces in 4 of 20. None of those tests had a compound wire or SiO2. Too few measurements could be compared to pass or fail our segregation energies at interfaces. Against the only one, a loosely measured enthalpy at Al's interface with Al₂O₃, r²SCAN bound the guest too weakly, by 57% of the measured size."], "members": [{"member": "coincidence interface of C54 TiSi2(001) with Si-terminated 3C-SiC(111)", "note": "The clean interface already has Ti on a site of the crystal's Si (0.8 Å from the plane) and Si on a site of the crystal's Ti (1.4 Å from the plane). Sites here are named by their atoms in the clean cell. So a guest or vacancy in such an atom's place is really on the other sublattice, and its binding includes that antisite's removal, while the other element in its place restores the crystal's order.", "r²SCAN": 0.15, "PBEsol": 0.14, "RPBE": 0.14}, {"member": "coherent interface of C54 TiSi2(001) with O-terminated α-quartz SiO2(0001)", "r²SCAN": 0.13, "PBEsol": 0.13, "RPBE": 0.13}], "agreement": {"margin": 0.05, "all methods": {"on_each_member's_sign": {"agree": 2, "disagree": 0}, "on_each_pair's_order": {"agree": 0, "disagree": 0, "too_close_to_tell": 1}}, "PBEsol against r²SCAN": {"on_each_member's_sign": {"agree": 2, "disagree": 0}, "on_each_pair's_order": {"agree": 0, "disagree": 0, "too_close_to_tell": 1}, "mean_difference": -0.005, "mean_absolute_difference_as_percent_of_the_mean_size": 3.6, "mean_absolute_difference_in_changes_between_members_as_percent_of_their_mean_size": null}, "RPBE against r²SCAN": {"on_each_member's_sign": {"agree": 2, "disagree": 0}, "on_each_pair's_order": {"agree": 0, "disagree": 0, "too_close_to_tell": 1}, "mean_difference": -0.005, "mean_absolute_difference_as_percent_of_the_mean_size": 3.6, "mean_absolute_difference_in_changes_between_members_as_percent_of_their_mean_size": null}}}, {"quantity": "change in the ideal work of separation, in eV for each guest, when the interface is parted into two free faces, with the guest on the face of the wire", "methods_and_checks": ["r²SCAN relaxations, from a learned potential's search, with the other methods as single points on those structures, scaled to their own lattices. They're at 0 K, with one guest in a small periodic cell. A guest is kept to its named sort of site, in the bulk too, though it may prefer another. In our tests on 6 cases at interfaces, twice the area moved the lowest segregation energy by 0.04 eV on average (8% of the mean size, and at most 0.11 eV), and the change in the work of separation by 0.07 eV on average (8% of the mean size, and at most 0.18 eV). Harder searches on other potentials found a form over 0.05 eV lower, in the bulk or at the interface, in none of 20 random cases, and on the faces in 4 of 20. None of those tests had a compound wire or SiO2. This sort missed its lab check, of the sign of a guest's effect on adhesion. With the guest in the lowest form that counted on either face, r²SCAN (in some cases r²SCAN+rVV10) had the right sign in 12 of 13 cases where it lowers a measured adhesion, and in 6 of 11 where it raises one (3 of 11 before we found values on oxides' faces unsound, and stopped counting them). With the guest kept on the wire's face those were 9 of 13 and 9 of 11. Most of the measurements are loose, and a bare face can be far more reactive than a real one."], "members": [{"member": "coincidence interface of C54 TiSi2(001) with Si-terminated 3C-SiC(111)", "note": "In r²SCAN, PBEsol and RPBE, on the faces, the cell without the guest is magnetic, and the guest can change its moments. The clean interface already has Ti on a site of the crystal's Si (0.8 Å from the plane) and Si on a site of the crystal's Ti (1.4 Å from the plane). Sites here are named by their atoms in the clean cell. So a guest or vacancy in such an atom's place is really on the other sublattice, and its binding includes that antisite's removal, while the other element in its place restores the crystal's order.", "r²SCAN": 0.01, "PBEsol": 0.01, "RPBE": 0.0}, {"member": "coherent interface of C54 TiSi2(001) with O-terminated α-quartz SiO2(0001)", "note": "In r²SCAN, on the faces, the cell without the guest is magnetic, which may be an artefact. The clean TiSi2 parts more easily within itself, so this isn't where the joint would break, and its own atoms may also gain by staying on the other face. So its faces are metastable, and the value of a guest that disturbs them is unsure by up to about 1.6 eV. The bare oxygen-rich face is far more reactive than a real one, and the lowest way of pairing its oxygens wasn't searched for.", "r²SCAN": -0.03, "PBEsol": -0.03, "RPBE": -0.04}], "agreement": {"margin": 0.05, "all methods": {"on_each_member's_sign": {"agree": 0, "disagree": 0, "too_close_to_tell": 2}, "on_each_pair's_order": {"agree": 0, "disagree": 0, "too_close_to_tell": 1}}, "PBEsol against r²SCAN": {"on_each_member's_sign": {"agree": 0, "disagree": 0, "too_close_to_tell": 2}, "on_each_pair's_order": {"agree": 0, "disagree": 0, "too_close_to_tell": 1}, "mean_difference": 0.0, "mean_absolute_difference_as_percent_of_the_mean_size": null, "mean_absolute_difference_in_changes_between_members_as_percent_of_their_mean_size": null}, "RPBE against r²SCAN": {"on_each_member's_sign": {"agree": 0, "disagree": 0, "too_close_to_tell": 2}, "on_each_pair's_order": {"agree": 0, "disagree": 0, "too_close_to_tell": 1}, "mean_difference": -0.01, "mean_absolute_difference_as_percent_of_the_mean_size": null, "mean_absolute_difference_in_changes_between_members_as_percent_of_their_mean_size": null}}}]}